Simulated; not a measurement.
{"formula": "Ba6IrO2", "space_group": "C2/m", "property": "plasma frequency and Fermi velocity", "method": {"name": "r²SCAN+rVV10", "program": "The DFT code and BoltzTraP2 26.3.1", "known_error": "In our tests on 28 metals, its plasma frequencies missed the measured ones by 13% in the median and were mostly too high, most of all in the magnets Fe and FeSn, at 1.7 and 2.6 times the measured."}, "notes": ["BoltzTraP2 interpolated the bands from 1556 irreducible k-points. The sums over the Fermi surface are at 300 K, without spin–orbit coupling. The plasma frequency is Drude's, unscreened. All electrons are taken to have one mean free path λ, which isn't calculated. Correlations that make electrons heavier are left out.", "These are the figures of the magnetic order that is given, and can change much with that order."], "caution": "The crystal's structure or ground state is in some doubt; see the notes after the results.", "structure": {"cell": {"a": 14.558, "b": 4.392, "c": 12.054, "beta": 95.64}, "sites": [["Ba", "4i", 0.1078, 0, 0.2412], ["Ba", "4i", 0.1766, 0, 0.5875], ["Ba", "4i", 0.3773, 0, 0.0698], ["Ir", "2a", 0, 0, 0], ["O", "4i", 0.2313, 0, 0.396]], "relaxed_in": "r²SCAN+rVV10", "starting_structure": "a calculated one from the Alexandria database"}, "values": {"plasma_frequency_eV": 1.14, "rms_fermi_velocity_1e5_m_per_s": 2.04, "resistivity_times_mean_free_path_1e-16_ohm_m2": 95.2, "lowest_plasma_frequency_eV": 0.36, "highest_plasma_frequency_eV": 1.68, "resistivity_times_mean_free_path_along_best_axis_1e-16_ohm_m2": 54.0, "resistivity_times_mean_free_path_along_worst_axis_1e-16_ohm_m2": 425}, "ground_state": {"method": "r²SCAN+rVV10", "program": "dft", "energy_above_hull_meV_per_atom": null, "magnetic_order": "antiferromagnetic"}, "notes_on_the_results": {"notes": ["The plasma frequency is 1.68 eV along b, 0.95 along a and 0.36 normal to the ab plane, with a root mean square of 1.14. On their own k-mesh, these sums have 0.51 states per eV and atom at the Fermi level.", "The resistivity times λ is 54.0 × 10⁻¹⁶ Ω m² along b, 94.2 along a and 425 normal to the ab plane, with a harmonic mean of 95.2.", "The remaining notes are on the crystal's structure and ground state.", "The spin density's absolute value adds up to 2.17 μB per formula unit, and the moments within atomic spheres, without their signs, to 0.07. Before it's relaxed, this state lies 13.5 meV per atom below the one without spin. Another pattern of the spins is too close in energy to rank, so the pattern is in doubt, and with it the bands near the Fermi level. DFT often gives a metal weak moments that the real one lacks, so this one's may not be real.", "The lowest ferrimagnetic state lies 3.7 meV per atom above this one, with the full k-points and before either is relaxed.", "A further run with spin–orbit coupling ended with markedly other moments than the ground state's, which may or may not be the coupling's doing.", "The energy above the hull has no value, since the competing phases weren't searched for spins that no one atom holds, which could lower them too. The crystal's state without spin lies at least 110 meV per atom above the hull, by our list of measured and predicted phases in the same method, and perhaps much more. Another structure of this formula, one from Alexandria in space group C2/c, lies 27 meV per atom below the crystal's state without spin."]}, "run_times": {"this_property": ["r²SCAN+rVV10 single point with band energies, 12 runs (18 atoms, 160 k-points, spin-polarised): from 1.9 min (bands at 88 k-points) to 6.0 min (bands at 320 k-points) on 16 vCPUs (Intel Xeon), summing to 46 min.", "BoltzTraP2, band interpolation and Boltzmann transport, 5 runs (18 atoms, 18 bands): from 3 s (34 irreducible k-points) to 13 s (1,556 irreducible k-points) on 4 vCPUs, summing to 36 s.", "Together these used 12 vCPU-hours."]}}